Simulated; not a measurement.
{"formula": "BiNiIrO6", "space_group": "P4_2nm", "property": "electric field gradients and quadrupole couplings", "method": {"name": "r²SCAN+U (U = 2.4 eV on Ni)", "program": "our DFT code", "known_error": "These runs use our DFT code's usual PAW data, as the ground state did."}, "notes": ["Spin–orbit coupling is left out, which can move the gradients at and beside Bi and Ir. In our tests it moved some heavy elements' by next to nothing, and Bi's in Bi₂Se₃ by over half.", "The gradients are those of the magnetic state, whose order, uneven filling of the orbitals or slight distortion can give a site a gradient or an asymmetry that the structure's symmetry forbids. Where it makes a site's atoms differ, the largest is given. An NQR line leaves out the hyperfine field of that order, which would split it.", "The gradient at Ir depends on how its open d shell is filled, which spin–orbit coupling, left out here, can change. In our tests on four salts of Fe with nearly degenerate d orbitals, the splittings were mostly 1.6 to 3 times too large.", "The remaining notes are on the crystal's structure and ground state.", "The magnetic orders were compared without spin–orbit coupling, which is strong on Ir, and can change which is lowest.", "r²SCAN+U can choose the wrong magnetic order, or give one to a crystal that really has none."], "caution": "Some of these results are doubtful; see the notes after them.", "structure": {"cell": {"a": 4.68, "c": 9.576}, "sites": [["Bi", "2a", 0, 0, 0], ["Ni", "2a", 0, 0, 0.3307], ["Ir", "2a", 0, 0, 0.6668], ["O", "4c", 0.18, 0.18, 0.503], ["O", "4c", 0.1938, 0.1938, 0.8176], ["O", "4c", 0.2079, 0.2079, 0.171]], "relaxed_in": "r²SCAN+U (U = 2.4 eV on Ni)", "starting_structure": "a calculated one from the Alexandria database"}, "values": {"sites": {"Bi": {"Vzz_1e21_V_per_m2": 19.2, "asymmetry": 0.21, "Vzz_axis": "at right angles to c", "isotope": "209Bi", "quadrupole_coupling_size_MHz": 196, "highest_NQR_line_MHz": 32.6}, "Ni": {"Vzz_1e21_V_per_m2": -1.0, "asymmetry": 0.32, "isotope": "61Ni", "quadrupole_coupling_size_MHz": 3.9, "highest_NQR_line_MHz": 1.98}, "Ir": {"Vzz_1e21_V_per_m2": 19.5, "asymmetry": 0.22, "isotope": "191Ir", "quadrupole_coupling_size_MHz": 385, "highest_NQR_line_MHz": 194}, "O1": {"Vzz_1e21_V_per_m2": -8.88, "asymmetry": 0.96, "isotope": "17O", "quadrupole_coupling_size_MHz": 5.5, "highest_NQR_line_MHz": 1.46}, "O2": {"Vzz_1e21_V_per_m2": -10.1, "asymmetry": 0.56, "isotope": "17O", "quadrupole_coupling_size_MHz": 6.26, "highest_NQR_line_MHz": 1.78}, "O3": {"Vzz_1e21_V_per_m2": -10.4, "asymmetry": 0.81, "isotope": "17O", "quadrupole_coupling_size_MHz": 6.45, "highest_NQR_line_MHz": 1.76}}}, "ground_state": {"method": "r²SCAN+U", "program": "our DFT code", "energy_above_hull_meV_per_atom": 9, "magnetic_order": "antiferromagnetic"}, "notes_on_the_results": {"notes": ["The gradients are for atoms at rest. Vzz is the tensor's principal value of largest size. A coupling is the size of eQVzz/h, for the isotope's tabulated quadrupole moment Q (Stone, IAEA, INDC(NDS)-0833, 2021, and for Bi arXiv:2503.19488). A site's number counts its element's sites in the structure's order.", "By Löwdin's projections in our DFT code, Bi's p orbital along the axis of Vzz holds 0.53 electrons, and the two across it 0.55 each on average. These counts move charge from anions to cations, so they compare only between sites with like neighbours, and to about 0.03 electron. In our tests an imbalance of under 0.2 electron followed the gradient poorly.", "The gradient at Ir is less sure than the known error says.", "The gradient at Ni is less sure than the known error says. In our repeats of gradients over 0.3 × 10²¹ V/m² that passed our other checks, our DFT code's and VASP's sizes differed by over a quarter at 17 of 48 sites of Ni, against 4% of the sites of most other elements.", "Where the asymmetry is near 1, Vzz's sign and axis say little.", "The remaining notes are on the crystal's structure and ground state.", "The electrons with a U may settle in several states, and this is the lowest that a search found in this cell.", "The crystal has moments on Ir, which has no U, and in our tests on such compounds the gap in r²SCAN+U was typically a third of HSE06's.", "We don't give the band gap with spin–orbit coupling, which is in doubt."]}, "run_times": {"this_property": ["Our DFT code, r²SCAN+U single point with electric field gradients (36 atoms, 128 k-points, spin-polarised): 12 min on 4 vCPUs (Intel Xeon).", "Our DFT code, r²SCAN+U single point (36 atoms, 128 k-points, spin-polarised): 1.7 min on 16 vCPUs (AMD EPYC).", "Together these used 74 vCPU-minutes."]}}